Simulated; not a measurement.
{"formula": "LaTe2", "space_group": "P4/nmm", "property": "Seebeck coefficient against doping and temperature", "of": {"carriers": "electrons"}, "method": {"name": "Boltzmann equation at a constant relaxation time, on HSE06's bands with spin–orbit coupling, as our own script fitted them to its levels and r²SCAN's", "program": "The DFT code and BoltzTraP2 26.3.1", "known_error": "In our tests on five undoped semimetals at 300 K, it had the wrong sign in two, and missed the measured coefficients by 8 to 79 μV/K, while it gave another, Fe₂VAl, a false gap of about 1 eV. In later tests with the DFT code on ScAs and WSi₂, whose bands overlap by over 1 eV, it had the right signs, and missed their small coefficients by up to 7 μV/K. Our only test on a doped crystal whose bands overlap by over 0.1 eV in r²SCAN was Cu₃SbSe₄, which is really a semiconductor, and there it missed measured coefficients by up to 370 μV/K."}, "notes": ["Each mass is that of one parabolic band with as many electrons and the same conductivity or Seebeck coefficient. Those are of the electrons alone, and count the undoped crystal's own among them. The Seebeck mass is null where no such band was found.", "While one sign of carrier conducts, the coefficient depends on how the relaxation time changes with energy, and not on its length. The second set of values has scattering in proportion to the density of states, which in doped crystals missed measurements by more, nearly always falling short, and sometimes had the wrong sign. Among undoped semimetals it had the measured sign in CoSi, NbP, NbAs, TaAs and ScAs, but on r²SCAN's bands not in Fe₂VAl.", "Doping only moves the Fermi level in the static crystal's bands, which is crude at 10²¹ per cm³. Phonon drag and polarons are left out, and whether the crystal can be so doped or so heated isn't calculated.", "The remaining notes are on the crystal's structure and ground state.", "A measured crystal that otherwise matches it is reported with a distortion to a lower symmetry, which the calculated one lacks."], "caution": "Some of these results are doubtful; see the notes after them.", "structure": {"origin_choice": 2, "cell": {"a": 4.551, "c": 9.216}, "sites": [["La", "2c", 0.25, 0.25, 0.2731], ["Te", "2a", 0.75, 0.25, 0], ["Te", "2c", 0.25, 0.25, 0.6334]], "relaxed_in": "r²SCAN+rVV10", "starting_structure": "a calculated one from the Materials Project"}, "values": {"seebeck_coefficient_microvolt_per_K": null}, "ground_state": {"method": "r²SCAN+rVV10", "program": "dft", "energy_above_hull_meV_per_atom": 0, "magnetic_order": "none"}, "notes_on_the_results": {"notes": ["The interpolation misses further points by about 46 meV, which is more than our check allows. So the figures are only a guide, and aren't counted as this crystal's values.", "The bands are r²SCAN's, corrected by a fit to HSE06's own levels at 65 k-points. Near the edges the fit misses a point that is left out of it by about 27 meV, on average.", "The bands have an overlap of 4.46 eV, against an overlap of 3.41 eV in r²SCAN with spin–orbit coupling. A narrow gap or an overlap can change much with the method, and these results with it. HSE06 was made self-consistent on a thin k-mesh, which can widen a narrow gap by about 0.05 eV. HSE06 places f bands only roughly, so these results would be unreliable if the narrow f bands of La lay near a band edge, which this calculation doesn't tell.", "Within 0.3 eV of their bottom, the conduction bands have minima at X (2 valleys). Valleys with a barrier of under 15 meV between them count as one.", "BoltzTraP2 interpolated the bands from 672 k-points that symmetry leaves distinct, and misses further points in and around the overlap by about 46 meV.", "If the real crystal has a gap, even HSE06 may leave it too narrow or closed, since the structure was relaxed without one, which can move the bonds that set it.", "The undoped crystal's own electrons and holes change the coefficient by 10 μV/K or more up to 10²¹ per cm³ at 300 K, up to 10²¹ at 600 K and up to 10²¹ at 900 K, and the second set's often at heavier doping and lower temperature too. Those values, of which some even have their sign reversed, hang on the overlap, and on giving electrons and holes the same relaxation time.", "The undoped values hang on the overlap, and the coefficient above all on the assumption that electrons and holes have the same relaxation time.", "The values without an axis are for grains of all orientations side by side. It can conduct under 5% as well along c as it does at best, so the coefficient there is of little use, and a few carriers of the other sign can set it.", "No doping that was calculated gives the coefficient the carriers' own sign, so they have no power factor."]}, "run_times": {"this_property": ["r²SCAN single point, 2 runs (6 atoms): 5 s (75 k-points) and 8 s (486 k-points) on 4 vCPUs (AMD EPYC).", "r²SCAN single point with band energies (6 atoms, 216 k-points, bands at 121 k-points): 21 s on 4 vCPUs (AMD EPYC).", "r²SCAN+SOC single point with band energies, 9 runs (6 atoms, 294 k-points): from 9 s (bands at 6 k-points) to 36 s (bands at 130 k-points) on 16 vCPUs (AMD EPYC), summing to 3.0 min.", "Gaussian-process model of a hybrid's correction to the bands, 4 runs: 1 s each on 4 vCPUs (Intel Xeon), summing to 4 s.", "HSE06+SOC single point with band energies, 3 runs (6 atoms, 18 k-points, light settings): from 50 s (bands at 11 k-points) to 65 s (bands at 28 k-points) on 16 vCPUs (AMD EPYC), summing to 3.0 min.", "BoltzTraP2, band interpolation and Boltzmann transport (6 atoms, 18 bands, 672 irreducible k-points): 21 s on 4 vCPUs (Intel Xeon).", "BoltzTraP2, band interpolation and search for valleys (6 atoms, 18 bands, 672 irreducible k-points): 13 s on 4 vCPUs (Intel Xeon).", "Together these used 1.7 vCPU-hours."]}}